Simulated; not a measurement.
{"formula": "CaGeSi", "space_group": "R3m", "property": "relaxed structure and formation energy", "method": {"name": "r²SCAN", "program": "dft", "known_error": "On alloys and other crystals with few anions or none in our tests, it missed measured formation enthalpies by 0.05 eV per atom and volumes by 1.5% on average. Its competing phases and elements may have used any of our builds. Put on one zero, their energies agreed within 0.13 meV per atom in nine of ten, but about one magnetic run in fifty ended in another state."}, "notes": ["A learned potential took the relaxation's first steps, and DFT finished it. No distortion of lower symmetry was looked for, except any that an order of spins or orbitals brings, so the crystal may be unstable against one.", "The hull is built from a list of measured and predicted phases of these elements, in the same method. Most of those were relaxed by a learned potential and then loosely by DFT, which in a few left the potential's cell as it was.", "The states at the Fermi level are averaged over about 0.1 eV.", "The formation energy is relative to fcc Ca, diamond Ge and diamond Si."], "caution": "Some of these results are doubtful; see the notes after them.", "values": {"formation_energy_eV_per_atom": -0.484, "energy_above_hull_meV_per_atom": 20, "cohesive_energy_eV_per_atom": 4.03, "band_gap_eV": 0.0, "states_at_fermi_level_per_eV_per_atom": 0.17, "unenhanced_sommerfeld_coefficient_mJ_per_K2_per_mol_of_atoms": 0.4, "density_g_per_cm3": 3.37, "volume_Å3_per_atom": 23.11, "magnetic_order": "none", "dimensions_of_bonding": 3, "is_polar": true, "nearest_neighbours_Å": {"Ge–Si": 2.48, "Ca–Si": 3.09}, "neighbours": {"Ca": "4 Si (3 at 3.09 and 1 at 3.15 Å), 4 Ge (3 at 3.09 and 1 at 3.14 Å) and 6 Ca at 3.90 Å", "Ge": "3 Si at 2.48 Å and 4 Ca (3 at 3.09 and 1 at 3.14 Å)", "Si": "3 Ge at 2.48 Å and 4 Ca (3 at 3.09 and 1 at 3.15 Å)"}, "shortest_distances_of_other_pairs_Å": {"Ge–Ge": 3.9, "Si–Si": 3.9}, "lowest_mixture_of_other_formulas": [{"formula": "CaGe", "space_group": "Cmcm", "share_of_atoms": 0.667, "formation_energy_eV_per_atom": -0.757, "structure_is_from": "the Materials Project"}, {"formula": "Si", "share_of_atoms": 0.333}], "energy_above_that_mixture_meV_per_atom": 20}, "structure": {"cell": {"a": 3.9, "c": 15.785}, "sites": [["Ca", "3a", 0, 0, 0], ["Ge", "3a", 0, 0, 0.199], ["Si", "3a", 0, 0, 0.8005]], "relaxed_in": "r²SCAN", "before_relaxation": {"source": "a calculated one from the Alexandria database", "space_group": "R3m", "cell": {"a": 3.92, "c": 15.849}, "sites": [["Ca", "3a", 0, 0, 0], ["Ge", "3a", 0, 0, 0.1991], ["Si", "3a", 0, 0, 0.7996]]}}, "notes_on_the_results": {"notes": ["Another structure of this formula, one from OQMD in space group R-3m, lies 11 meV per atom below the crystal. That structure has a formation energy of −0.495 eV per atom and 22.4 Å³ per atom, and is listed with 6 atoms in its primitive cell. On its own mesh of k-points, that structure's gap is zero in r²SCAN.", "No moments survive from a start with parallel spins.", "Its electrons could fill whole bands, but these overlap the next by at least 0.79 eV."]}, "run_times": {"relaxation_and_ground_state": ["The learned potential PET-MAD, first guess at the structure, which DFT may not use (3 atoms): 13 s on 4 vCPUs (AMD EPYC).", "r²SCAN single point, 3 runs (3 atoms): from 5 s (500 k-points, light settings) to 7 s (500 k-points, spin-polarised, light settings) on 4 vCPUs (AMD EPYC), summing to 19 s.", "r²SCAN relaxation (3 atoms, 675 k-points, 7 steps): 11 s on 4 vCPUs (AMD EPYC).", "r²SCAN relaxation (3 atoms, 4,000 k-points, 5 steps): 14 s on 16 vCPUs (AMD EPYC).", "r²SCAN single point with band energies (3 atoms, 700 k-points, bands at 396 k-points): 12 s on 4 vCPUs (AMD EPYC).", "Together these used 7.4 vCPU-minutes."]}}